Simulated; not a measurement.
{"material": "amorphous SiO₂/largely crystalline HfO₂ with an oxide layer of 50% Nb and 50% Sn", "family": "dipole layers between amorphous silica and largely crystalline hafnia", "design": {"dopant": "Sn", "codopant": "Nb", "share": 50}, "added_cations_1e14_per_cm2": {"Nb": 3.63, "Sn": 3.63}, "method": "Learned potentials made this structure. NEP89 quenched the two films, and PET-MAD relaxed them, and then, with every mass set to 25 u, melted the middle of the stack at 5000 K, held it at 3200 K for 4.5 ps, cooled it to 1400 K in 9 ps and then to 100 K, and relaxed it. r²SCAN at 500 eV (PAW, Γ point, dipole correction) then relaxed it for up to 12 steps, towards 0.12 eV/Å. Atoms tagged 0 stayed where the potentials put them, and those tagged 2 moved as one body. The undoped stacks' and crystalline oxides' values were calculated beforehand in the DFT code, with the same PAW files. A threshold shift is the vacuum step of a blank, which is the same stack with a layer of HfO₂, less this stack's.", "check_against_measurements": "This method missed its check: for six elements, differences between mean shifts were 0.32 V off, where 0.25 was allowed and predicting no change gives 0.44. That supports a large change's direction, and not its size. The other quantities are unchecked. No measured shift was compared for Nb. No measured shift was compared for Sn.", "limits": "There is no silicon channel, gate metal or fixed charge, and the layer was put at the interface by hand. The potentials have no explicit long-range electrostatics. PET-MAD's energies favour large dipoles more than r²SCAN's do, so it probably exaggerates differences between layers. The slab's free faces can set its gap. The melt's height is fixed by an assumed volume for each oxide, which the added thickness mostly repeats.", "note": "This is one small glass. Its step scatters from glass to glass by 0.6 to 1.2 V, depending on the layer, so only the mean of many is a prediction. A state's shares are as the DFT code divides it among the atoms, and another division would give other shares.", "zero_of_the_shifts": "The blank only adds HfO₂ to HfO₂, which should shift nothing, yet its vacuum step lies 0.26 ± 0.05 V from that of the stack with no layer, for an unknown cause. So the zero of these shifts is unsure by about that much, and those from the blank were mostly more negative than the measured ones. This layer's mean shift is negative from the blank and positive from the stack with no layer, so the calculation doesn't show which way it moves a threshold.", "threshold_shift_of_all_cells_V": {"mean": -0.095, "standard_error": 0.073, "cells": 119, "mean_from_the_stack_with_no_layer": 0.182}, "r2SCAN": {"vacuum_step_hafnia_less_silica_eV": -1.844, "slab_gap_eV": 3.025, "highest_filled_state_shares": {"O": 0.95, "Si": 0.0, "Hf": 0.04, "Sn": 0.0, "Nb": 0.01}, "lowest_empty_state_shares": {"O": 0.31, "Si": 0.0, "Hf": 0.07, "Sn": 0.0, "Nb": 0.62}, "threshold_shift_V": 0.067, "largest_force_left_eV_per_angstrom": 0.054, "dopants": {"Nb": {"effective_coordination_number": 4.76, "oxygen_bond_angstrom": 1.932, "share_of_its_oxygens_on_Si": 0.24, "share_of_its_oxygens_on_Hf": 0.76}, "Sn": {"effective_coordination_number": 4.95, "oxygen_bond_angstrom": 2.014, "share_of_its_oxygens_on_Si": 0.37, "share_of_its_oxygens_on_Hf": 0.58}}, "Si_O_Si_bridges": 41, "oxygens_on_one_Si": 14, "O_O_bonds": 0}, "structure_from_the_learned_potentials": {"cell_angstrom": [10.5, 10.5, 30.0], "elements": "O O Si O Si Si Si O O O O Si O O O O O O O Si O Si O Si O Si Si O O Si O Si O O O O O Si O O Si O Si Si O O Si O O O O Si Si O O O Si O Si O O O O O O O O Si O Si Si O O O O O Hf O O Hf Hf Hf O O Hf O O O O O Hf O O Hf Hf Hf Hf O O O O O Hf O Hf O O O Hf O O O O O O O Hf Hf Hf Hf Hf O Hf Hf O O O O O O Hf O O Hf O O O Hf O O Hf O O O O O Sn O O O O O Sn O Nb Nb O O O Nb O O Sn O O O O O Nb Sn", "tags": "10101110010010010110101010010010010000111011101000000100111001110110001011212111111121122221121212111121122121122222111111212111111121111221111111111111111111111111111111", "positions_angstrom": [[3.616, 1.37, 10.116], [4.858, 1.587, 7.688], [5.042, 6.995, 9.583], [4.294, 5.002, 6.766], [8.534, 0.349, 11.381], [3.276, 2.266, 11.486], [8.131, 5.816, 11.987], [9.667, 4.363, 6.171], [8.791, 8.791, 8.314], [9.123, 0.484, 9.85], [9.619, 6.216, 7.834], [8.195, 3.984, 6.792], [3.34, 8.184, 13.05], [8.882, 0.385, 5.219], [7.023, 5.058, 6.435], [6.824, 3.287, 10.273], [2.601, 3.229, 5.955], [3.412, 1.697, 13.052], [8.282, 5.408, 10.434], [2.325, 1.642, 6.056], [10.159, 1.33, 15.905], [7.65, 1.052, 6.065], [6.523, 8.601, 15.352], [9.894, 7.629, 8.57], [4.725, 0.022, 14.788], [5.708, 5.776, 7.023], [1.197, 8.036, 6.295], [9.523, 3.089, 10.751], [0.794, 8.129, 7.892], [0.125, 5.529, 6.74], [5.942, 8.195, 10.234], [8.999, 10.402, 8.32], [2.305, 1.253, 7.659], [8.063, 9.289, 11.391], [0.942, 1.291, 5.313], [7.701, 0.554, 7.617], [5.988, 5.991, 8.611], [3.509, 1.893, 8.565], [4.414, 3.412, 11.536], [7.274, 1.235, 11.842], [3.196, 6.812, 12.124], [0.524, 9.231, 5.442], [6.714, 8.471, 11.646], [6.123, 9.786, 14.338], [0.442, 3.974, 12.904], [8.339, 3.732, 8.388], [0.467, 3.603, 11.344], [3.242, 3.494, 8.575], [4.696, 9.592, 7.131], [5.389, 7.23, 6.362], [7.774, 2.646, 6.012], [4.857, 0.524, 6.43], [4.173, 8.086, 7.039], [5.896, 9.231, 12.82], [3.883, 7.493, 8.533], [3.593, 0.827, 5.446], [8.276, 3.837, 9.959], [7.432, 3.077, 16.413], [0.326, 6.412, 11.086], [1.544, 5.079, 7.4], [6.196, 0.616, 5.532], [9.694, 0.478, 12.575], [4.223, 6.478, 10.916], [10.122, 7.481, 10.138], [0.556, 6.672, 5.674], [3.599, 4.176, 15.464], [0.689, 4.976, 10.465], [10.387, 0.167, 5.799], [2.803, 8.039, 6.178], [2.924, 4.26, 7.17], [4.074, 5.5, 14.647], [10.269, 0.291, 7.41], [5.757, 4.342, 18.64], [8.439, 0.885, 21.965], [6.052, 4.439, 22.957], [1.657, 0.643, 18.18], [1.777, 6.185, 23.934], [4.964, 2.73, 21.518], [3.225, 2.964, 18.552], [0.429, 9.926, 17.124], [6.815, 5.966, 18.412], [1.656, 2.458, 19.932], [5.823, 2.863, 14.077], [8.494, 7.988, 21.922], [9.462, 0.936, 23.712], [9.456, 9.234, 15.686], [0.618, 8.165, 20.566], [6.05, 0.938, 22.964], [8.248, 2.686, 24.058], [3.107, 7.937, 23.895], [6.94, 6.191, 22.339], [3.643, 6.815, 15.592], [8.78, 6.398, 14.702], [1.777, 9.682, 23.937], [3.974, 7.871, 22.086], [6.941, 2.688, 22.339], [9.568, 3.128, 16.806], [8.246, 6.181, 24.054], [7.584, 4.495, 12.795], [10.336, 5.992, 19.92], [8.525, 7.423, 18.014], [8.675, 1.797, 18.202], [9.464, 4.437, 23.699], [0.742, 3.229, 18.122], [6.7, 2.644, 18.201], [3.103, 0.934, 23.885], [0.026, 2.679, 22.995], [4.99, 6.148, 21.476], [6.94, 9.688, 22.342], [8.424, 4.46, 22.011], [2.529, 6.312, 22.084], [8.246, 9.682, 24.064], [0.025, 6.184, 22.998], [0.024, 9.682, 23.007], [6.05, 7.938, 22.966], [0.737, 4.432, 24.771], [3.949, 4.434, 22.012], [3.976, 1.0, 22.053], [8.104, 7.643, 16.022], [10.408, 5.254, 14.305], [2.3, 4.164, 17.159], [5.157, 1.998, 16.666], [9.462, 7.937, 23.707], [9.208, 7.999, 19.883], [3.105, 4.438, 23.883], [1.309, 8.546, 18.126], [1.02, 7.046, 14.541], [2.669, 9.67, 22.066], [7.508, 2.712, 20.312], [5.929, 7.818, 18.688], [3.716, 1.158, 17.878], [5.051, 9.612, 21.223], [0.737, 0.937, 24.781], [9.171, 1.014, 20.007], [7.276, 0.418, 14.468], [0.687, 4.507, 15.998], [0.638, 0.661, 20.524], [1.776, 2.684, 23.932], [0.736, 7.931, 24.779], [9.628, 9.806, 18.862], [1.919, 9.627, 19.804], [7.674, 6.17, 20.311], [2.249, 5.837, 18.256], [2.511, 2.582, 22.039], [2.304, 4.528, 20.503], [7.458, 9.645, 20.27], [9.21, 0.365, 14.482], [6.947, 5.937, 16.444], [3.1, 7.816, 20.178], [3.205, 0.938, 20.139], [1.728, 2.634, 11.145], [1.69, 7.043, 11.601], [9.028, 4.424, 20.106], [1.837, 9.566, 15.579], [1.772, 6.352, 19.986], [2.477, 8.064, 14.76], [9.054, 3.856, 14.91], [8.461, 4.485, 18.222], [9.722, 6.234, 12.332], [5.574, 9.492, 19.334], [5.801, 0.818, 18.763], [10.178, 2.857, 20.391], [6.263, 2.934, 12.089], [5.604, 5.55, 14.254], [7.14, 7.027, 12.239], [3.892, 9.657, 18.467], [3.208, 5.63, 13.25], [2.771, 1.806, 16.047], [4.211, 1.874, 14.866], [7.106, 4.454, 14.952]]}, "structure_after_r2SCAN": {"cell_angstrom": [10.5, 10.5, 30.0], "elements": "O O Si O Si Si Si O O O O Si O O O O O O O Si O Si O Si O Si Si O O Si O Si O O O O O Si O O Si O Si Si O O Si O O O O Si Si O O O Si O Si O O O O O O O O Si O Si Si O O O O O Hf O O Hf Hf Hf O O Hf O O O O O Hf O O Hf Hf Hf Hf O O O O O Hf O Hf O O O Hf O O O O O O O Hf Hf Hf Hf Hf O Hf Hf O O O O O O Hf O O Hf O O O Hf O O Hf O O O O O Sn O O O O O Sn O Nb Nb O O O Nb O O Sn O O O O O Nb Sn", "tags": "10101110010010010110101010010010010000111011101000000100111001110110001011212111111121122221121212111121122121122222111111212111111121111221111111111111111111111111111111", "positions_angstrom": [[3.61, 1.268, 10.069], [4.858, 1.587, 7.688], [5.008, 6.932, 9.572], [4.294, 5.002, 6.766], [8.498, 0.181, 11.359], [3.179, 2.107, 11.431], [8.059, 5.631, 12.011], [9.667, 4.363, 6.171], [8.791, 8.791, 8.314], [9.12, 0.398, 9.866], [9.619, 6.216, 7.834], [8.195, 3.984, 6.792], [3.293, 7.883, 13.079], [8.882, 0.385, 5.219], [7.023, 5.058, 6.435], [6.738, 3.105, 10.181], [2.601, 3.229, 5.955], [3.271, 1.45, 12.952], [8.158, 5.278, 10.443], [2.325, 1.642, 6.056], [10.09, 0.86, 15.787], [7.65, 1.052, 6.065], [6.336, 8.253, 15.304], [9.894, 7.629, 8.57], [4.595, -0.267, 14.725], [5.708, 5.776, 7.023], [1.197, 8.036, 6.295], [9.418, 2.949, 10.723], [0.794, 8.129, 7.892], [0.125, 5.529, 6.74], [5.911, 8.102, 10.238], [8.999, 10.402, 8.32], [2.305, 1.253, 7.659], [8.042, 9.117, 11.392], [0.942, 1.291, 5.313], [7.701, 0.554, 7.617], [5.988, 5.991, 8.611], [3.509, 1.893, 8.565], [4.314, 3.256, 11.547], [7.23, 1.05, 11.819], [3.137, 6.576, 12.074], [0.524, 9.231, 5.442], [6.688, 8.304, 11.64], [5.992, 9.488, 14.321], [0.418, 3.752, 12.815], [8.339, 3.732, 8.388], [0.389, 3.442, 11.243], [3.242, 3.494, 8.575], [4.696, 9.592, 7.131], [5.389, 7.23, 6.362], [7.774, 2.646, 6.012], [4.857, 0.524, 6.43], [4.173, 8.086, 7.039], [5.81, 9.031, 12.776], [3.883, 7.493, 8.533], [3.593, 0.827, 5.446], [8.184, 3.723, 9.945], [7.321, 2.58, 16.242], [0.248, 6.257, 11.046], [1.544, 5.079, 7.4], [6.196, 0.616, 5.532], [9.653, 0.271, 12.553], [4.188, 6.334, 10.868], [10.085, 7.389, 10.137], [0.556, 6.672, 5.674], [3.497, 3.724, 15.254], [0.58, 4.828, 10.384], [10.387, 0.167, 5.799], [2.803, 8.039, 6.178], [2.924, 4.26, 7.17], [3.98, 5.101, 14.519], [10.269, 0.291, 7.41], [5.626, 3.778, 18.475], [8.284, 0.27, 21.784], [5.897, 3.817, 22.779], [1.509, 0.116, 18.054], [1.622, 5.564, 23.756], [4.818, 2.108, 21.35], [3.086, 2.38, 18.451], [0.276, 9.412, 17.004], [6.656, 5.402, 18.268], [1.506, 1.854, 19.774], [5.726, 2.482, 13.965], [8.349, 7.381, 21.748], [9.308, 0.315, 23.534], [9.303, 8.762, 15.55], [0.484, 7.564, 20.398], [5.896, 0.317, 22.786], [8.094, 2.065, 23.88], [2.952, 7.315, 23.717], [6.785, 5.57, 22.161], [3.558, 6.337, 15.548], [8.624, 6.001, 14.592], [1.623, 9.061, 23.759], [3.826, 7.256, 21.913], [6.786, 2.066, 22.161], [9.452, 2.631, 16.658], [8.092, 5.559, 23.876], [7.506, 4.25, 12.722], [10.185, 5.404, 19.74], [8.383, 6.883, 17.859], [8.541, 1.244, 18.022], [9.309, 3.815, 23.521], [0.61, 2.679, 17.964], [6.556, 2.078, 17.997], [2.948, 0.313, 23.707], [-0.129, 2.057, 22.818], [4.839, 5.526, 21.298], [6.786, 9.067, 22.164], [8.268, 3.846, 21.83], [2.383, 5.701, 21.912], [8.091, 9.061, 23.887], [-0.13, 5.563, 22.82], [-0.13, 9.061, 22.829], [5.895, 7.317, 22.788], [0.583, 3.81, 24.594], [3.798, 3.806, 21.842], [3.831, 0.377, 21.885], [7.897, 7.205, 15.915], [10.302, 4.902, 14.261], [2.181, 3.545, 16.986], [4.992, 1.605, 16.572], [9.308, 7.315, 23.53], [9.079, 7.413, 19.724], [2.95, 3.817, 23.706], [1.145, 7.991, 17.954], [0.915, 6.666, 14.525], [2.51, 9.049, 21.893], [7.358, 2.102, 20.135], [5.768, 7.255, 18.466], [3.566, 0.605, 17.72], [4.891, 9.008, 21.051], [0.582, 0.315, 24.603], [9.024, 0.453, 19.834], [7.182, 0.075, 14.484], [0.578, 4.051, 15.892], [0.489, 0.075, 20.375], [1.622, 2.062, 23.754], [0.581, 7.31, 24.601], [9.479, 9.244, 18.725], [1.782, 9.029, 19.646], [7.527, 5.584, 20.154], [2.15, 5.219, 18.121], [2.367, 1.964, 21.873], [2.141, 3.915, 20.366], [7.272, 9.017, 20.1], [9.099, -0.072, 14.392], [6.782, 5.456, 16.303], [2.958, 7.203, 20.0], [3.079, 0.336, 19.974], [1.652, 2.477, 11.013], [1.643, 6.837, 11.547], [8.889, 3.847, 19.934], [1.79, 9.166, 15.542], [1.638, 5.736, 19.827], [2.407, 7.64, 14.756], [8.954, 3.446, 14.79], [8.321, 3.947, 18.064], [9.667, 6.025, 12.303], [5.412, 8.911, 19.143], [5.681, 0.204, 18.515], [10.031, 2.283, 20.221], [6.168, 2.713, 11.984], [5.504, 5.127, 14.113], [7.09, 6.865, 12.264], [3.718, 9.086, 18.309], [3.109, 5.343, 13.143], [2.602, 1.468, 15.953], [4.06, 1.584, 14.755], [7.004, 4.019, 14.833]]}, "run_times": ["melt and quench of 2 cells with the learned potential PET-MAD, 64 runs (170 atoms): 2,131 to 8,545 s each on 4 vCPUs (AMD EPYC, Intel Xeon).", "r²SCAN relaxation, 128 runs (170 atoms): 104 to 881 s each on 16 vCPUs (AMD EPYC, Intel Xeon).", "HSE06 single point, 3 runs (170 atoms): 659 to 1,040 s each on 16 vCPUs (AMD EPYC, Intel Xeon)."]}